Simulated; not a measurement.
{"formula": "Ca4GdO(BO3)3", "space_group": "Cm", "property": "Mössbauer parameters", "of": {"nucleus": "155Gd"}, "method": {"name": "r²SCAN", "program": "dft", "known_error": "In our tests its isomer shifts missed 17 measured ones by 0.02 mm/s on average, of a range of 0.7."}, "notes": ["The parameters are for atoms at rest. Velocities are for the γ ray of 86.5 keV. The coupling is eQVzz, for the ground level's tabulated quadrupole moment Q of +1270 mb (Stone, IAEA, INDC(NDS)-0833, 2021).", "The isomer shift is against a source in SmPd₃, from the density at the nucleus by a straight line that is fitted to the measured shifts of 17 sites. Thirteen of those sites are in closely related silicides, and none is in an oxide. In our tests on three metals, Vzz was 0.4 to 1.6 times the measured one.", "Spin–orbit coupling is left out, which can move the gradients at and beside Gd. In our tests it moved some heavy elements' by next to nothing, and Bi's in Bi₂Se₃ by over half.", "The gradients are those of the magnetic state, whose order, uneven filling of the orbitals or slight distortion can give a site a gradient or an asymmetry that the structure's symmetry forbids.", "The remaining notes are on the crystal's structure and ground state.", "The gap in r²SCAN is typically 20 to 30% too narrow, by our tests.", "r²SCAN can choose the wrong magnetic order, or give one to a crystal that really has none."], "values": {"sites": {"Gd": {"isomer_shift_mm_per_s": 0.53, "quadrupole_coupling_mm_per_s": -7.93, "Vzz_1e21_V_per_m2": -18.0, "asymmetry": 0.62, "Vzz_axis": "at 28° to its shortest bond (to O)"}}}, "structure": {"cell": {"a": 8.077, "b": 15.998, "c": 3.552, "beta": 101.28}, "sites": [["Ca", "4b", 0, 0.1127, 0], ["Ca", "4b", 0.1227, 0.3175, 0.3293], ["Gd", "2a", 0.3592, 0, 0.6728], ["B", "2a", 0.7341, 0, 0.3733], ["B", "4b", 0.3093, 0.1944, 0.7549], ["O", "2a", 0.1855, 0, 0.0924], ["O", "2a", 0.5599, 0, 0.2765], ["O", "4b", 0.1521, 0.1718, 0.5572], ["O", "4b", 0.3201, 0.4253, 0.4214], ["O", "4b", 0.3279, 0.269, 0.9502], ["O", "4b", 0.4472, 0.1429, 0.7527]], "relaxed_in": "r²SCAN", "starting_structure": "a measured one from the Crystallography Open Database"}, "ground_state": {"method": "r²SCAN", "program": "dft", "energy_above_hull_meV_per_atom": 0, "magnetic_order": "antiferromagnetic"}, "notes_on_the_results": {"notes": ["No hyperfine field is given, since in our tests at Eu and Gd its contact part was 3 to 8 times the whole measured field."]}, "run_times": {"this_property": ["r²SCAN single point with electric field gradients (36 atoms, 96 k-points, spin-polarised): 56 s on 16 vCPUs (AMD EPYC)."]}}